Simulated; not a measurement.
{"formula": "TiGa2", "space_group": "Cmmm", "property": "electric field gradients and quadrupole couplings", "method": {"name": "r²SCAN", "program": "dft", "known_error": "In our tests on 74 crystals, 83 quadrupole couplings of various elements lay typically 10% from the measured ones, and within 25% four times in five, though small ones can be far off."}, "notes": ["The gradients are for atoms at rest. Vzz is the tensor's principal value of largest size. A coupling is the size of eQVzz/h, for the isotope's tabulated quadrupole moment Q (Stone, IAEA, INDC(NDS)-0833, 2021). A site's number counts its element's sites in the structure's order."], "caution": "Some of these results are doubtful; see the notes after them.", "structure": {"cell": {"a": 3.851, "b": 12.133, "c": 3.961}, "sites": [["Ti", "4i", 0, 0.3479, 0], ["Ga", "2a", 0, 0, 0], ["Ga", "2c", 0.5, 0, 0.5], ["Ga", "4j", 0, 0.1773, 0.5]], "relaxed_in": "r²SCAN", "starting_structure": "a calculated one from the Alexandria database"}, "values": {"sites": {"Ti": {"Vzz_1e21_V_per_m2": 1.58, "asymmetry": 0.65, "isotope": "49Ti", "quadrupole_coupling_size_MHz": 9.42, "highest_NQR_line_MHz": 1.93}, "Ga1": {"Vzz_1e21_V_per_m2": 9.59, "asymmetry": 0.3, "Vzz_axis": "along c", "isotope": "69Ga", "quadrupole_coupling_size_MHz": 39.6, "highest_NQR_line_MHz": 20.1}, "Ga2": {"Vzz_1e21_V_per_m2": 9.84, "asymmetry": 0.44, "Vzz_axis": "along a", "isotope": "69Ga", "quadrupole_coupling_size_MHz": 40.7, "highest_NQR_line_MHz": 21.0}, "Ga3": {"Vzz_1e21_V_per_m2": 6.41, "asymmetry": 0.87, "Vzz_axis": "along b", "isotope": "69Ga", "quadrupole_coupling_size_MHz": 26.5, "highest_NQR_line_MHz": 14.8}}}, "ground_state": {"method": "r²SCAN", "program": "dft", "energy_above_hull_meV_per_atom": 0, "magnetic_order": "none"}, "notes_on_the_results": {"notes": ["By Löwdin's projections, Ga1's p orbital along the axis of Vzz holds 0.60 electrons, and the two across it 0.79 each on average; Ga2's p orbital along the axis of Vzz holds 0.59 electrons, and the two across it 0.81 each on average; Ga3's p orbital along the axis of Vzz holds 0.68 electrons, and the two across it 0.84 each on average. These counts move charge from anions to cations, so they compare only between sites with like neighbours, and to about 0.03 electron. In our tests such counts followed large changes of a gradient, but not always those of about 10%.", "At Ti, a coarser mesh of k-points may change the gradient by up to a quarter, or by 0.04 × 10²¹ V/m² where it is small.", "Where the asymmetry is near 1, Vzz's sign and axis say little."]}, "run_times": {"this_property": ["r²SCAN single point with electric field gradients (6 atoms, 4,200 k-points): 16 s on 16 vCPUs (AMD EPYC).", "r²SCAN single point with electric field gradients (6 atoms, 2,112 k-points): 25 s on 4 vCPUs (AMD EPYC).", "r²SCAN single point (6 atoms, 972 k-points): 22 s on 4 vCPUs (AMD EPYC).", "Together these used 7.4 vCPU-minutes."]}}